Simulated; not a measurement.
{"formula": "Sr2InRuO6", "space_group": "P2_1/c", "property": "altermagnetism and spin splitting", "method": {"name": "r²SCAN", "program": "dft", "known_error": "Its classing of a given order agreed with a second analysis for all 137 antiferromagnets in our tests, so it is as sure as the calculated order and structure."}, "notes": ["The remaining notes are on the crystal's structure and ground state.", "r²SCAN can choose the wrong magnetic order, or give one to a crystal that really has none."], "caution": "The crystal's structure or ground state is in some doubt; see the notes after the results.", "values": {"is_altermagnet": false, "largest_spin_moment_within_a_sphere_μB": 1.59, "best_other_order_less_best_altermagnet_meV_per_magnetic_atom": -1.8}, "structure": {"cell": {"a": 5.689, "b": 5.7, "c": 9.83, "beta": 125.15}, "sites": [["Sr", "4e", 0.2563, 0.0308, 0.7503], ["In", "2a", 0, 0, 0], ["Ru", "2d", 0.5, 0, 0.5], ["O", "4e", 0.1938, 0.0133, 0.262], ["O", "4e", 0.2639, 0.7054, 0.0352], ["O", "4e", 0.3333, 0.2274, 0.0365]], "relaxed_in": "r²SCAN", "starting_structure": "a calculated one from the Alexandria database"}, "ground_state": {"method": "r²SCAN", "program": "dft", "energy_above_hull_meV_per_atom": 0, "magnetic_order": "antiferromagnetic"}, "notes_on_the_results": {"notes": ["In the calculated order, spins are opposed in 2/3 of the Ru–Ru pairs at 5.69 Å and in none at 8.04 Å. The real crystal's pattern can be another.", "It isn't an altermagnet, since a translation takes one spin's atoms to the other's, which makes the two spins' bands the same at every k-point. Of the orders that were searched, the best altermagnet lies 1.8 meV per Ru higher. That compares the best order of each sort on the structure and k-points of the search's rougher runs, and so leaves out what each gains by relaxing. The two oppose about the same shares of the near pairs of spins, so a list of orders by those shares may show them as one.", "The remaining notes are on the crystal's structure and ground state.", "Without a U, the gap in r²SCAN of a compound with moments on an open d shell can be several times too narrow.", "The ground state leaves out spin–orbit coupling, which is strong on Ru, and can change or remove the moments, and with them the order and any gap."]}}